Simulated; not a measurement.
{"formula": "Cs2Pt3Se4", "space_group": "Fmmm", "property": "electric field gradients and quadrupole couplings", "method": {"name": "r²SCAN+rVV10", "program": "dft", "known_error": "In our tests on 74 crystals, 83 quadrupole couplings of various elements lay typically 10% from the measured ones, and within 25% four times in five, though small ones can be far off."}, "notes": ["The gradients are for atoms at rest. Vzz is the tensor's principal value of largest size. A coupling is the size of eQVzz/h, for the isotope's tabulated quadrupole moment Q (Stone, IAEA, INDC(NDS)-0833, 2021). A site's number counts its element's sites in the structure's order.", "Spin–orbit coupling is left out, which can move the gradients at and beside Pt. In our tests it moved some heavy elements' by next to nothing, and Bi's in Bi₂Se₃ by over half.", "The remaining notes are on the crystal's structure and ground state.", "The gap in r²SCAN+rVV10 is typically 20 to 30% too narrow, by our tests."], "caution": "Some of these results are doubtful; see the notes after them.", "structure": {"cell": {"a": 6.613, "b": 11.379, "c": 13.627}, "sites": [["Cs", "8i", 0, 0, 0.3525], ["Pt", "4a", 0, 0, 0], ["Pt", "8e", 0.25, 0.25, 0], ["Se", "16m", 0, 0.1674, 0.1157]], "relaxed_in": "r²SCAN+rVV10", "starting_structure": "a calculated one from the Materials Project"}, "values": {"sites": {"Cs": {"Vzz_1e21_V_per_m2": -5.44, "asymmetry": 0.53, "Vzz_axis": "along b (towards a neighbouring Se)", "isotope": "133Cs", "quadrupole_coupling_size_MHz": 0.451, "highest_NQR_line_MHz": 0.094}, "Pt1": {"Vzz_1e21_V_per_m2": null}, "Pt2": {"Vzz_1e21_V_per_m2": null}, "Se": {"Vzz_1e21_V_per_m2": -5.65, "asymmetry": 0.16}}}, "ground_state": {"method": "r²SCAN+rVV10", "program": "dft", "energy_above_hull_meV_per_atom": 0, "magnetic_order": "none"}, "notes_on_the_results": {"notes": ["In 10²¹ V/m², Vzz comes out as −7.57 (asymmetry 0.77) at Pt1 and −6.24 (asymmetry 0.51) at Pt2. That isn't given as a value, since it's what is left of large parts that cancel, on which our codes have disagreed."]}, "run_times": {"this_property": ["r²SCAN+rVV10 single point with electric field gradients (9 atoms, 189 k-points): 39 s on 4 vCPUs (AMD EPYC)."]}}